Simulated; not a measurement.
{"formula": "Ca2LaUO6", "space_group": "Pc", "property": "Bader charges", "method": {"name": "r²SCAN+U (U = 1 eV on uranium), with Bader's analysis of the density", "program": "our DFT code", "known_error": "In our tests on over 100 crystals, our DFT code's and VASP's mean charges of an element differed by 0.01 e in the median, and by about 0.3 e at most, in perchlorates, where our DFT code's match a calculation with all the electrons."}, "notes": ["A Bader charge is not an oxidation state: in a salt it's usually smaller, and in an alloy it also counts how the atoms share the space.", "Our own script averages the atoms' charges, and gives any maximum of the density on a bond between two like atoms of a non-metal or metalloid to those atoms.", "The values leave out spin–orbit coupling.", "The remaining notes are on the crystal's structure and ground state.", "The ground state's moments on uranium are the spins alone, without the orbital moments that spin–orbit coupling brings. The real moments on uranium, and their order, may be quite different, or they may vanish.", "In our tests on UO₂, CeO₂ and CeF₃, the gap in r²SCAN+U was about 1 to 3 eV too narrow (against the measured gaps in Chen and Kaltsoyannis, J. Phys. Chem. C 126, 11426, 2022; Lukens et al., Chemical Science, 2023; and Itoh et al., Journal of Luminescence, 2009).", "With spin–orbit coupling a gap in r²SCAN+U is usually too narrow, so it needn't be nearer the real one than the gap without.", "r²SCAN+U can choose the wrong magnetic order, or give one to a crystal that really has none."], "caution": "The crystal's structure or ground state is in some doubt; see the notes after the results.", "values": {"mean_charges_e": {"Ca": 1.59, "La": 2.12, "U": 2.75, "O": -1.34}, "mean_basin_volumes_Å3": {"Ca": 12.1, "La": 18.8, "U": 15.1, "O": 15.2}}, "structure": {"cell": {"a": 5.825, "b": 6.042, "c": 10.254, "beta": 124.15}, "sites": [["Ca", "2a", 0, 0.2007, 0], ["Ca", "2a", 0.2276, 0.2476, 0.744], ["La", "2a", 0.4582, 0.3048, 0.489], ["U", "2a", 0.7267, 0.246, 0.2423], ["O", "2a", 0.0872, 0.0677, 0.3031], ["O", "2a", 0.3715, 0.4304, 0.1848], ["O", "2a", 0.4655, 0.045, 0.664], ["O", "2a", 0.6215, 0.3125, 0.0061], ["O", "2a", 0.8348, 0.1806, 0.4803], ["O", "2a", 0.9886, 0.4616, 0.8219]], "relaxed_in": "r²SCAN+U (U = 1 eV on uranium)", "starting_structure": "a guess, made by putting other elements into another crystal's structure, and relaxing or resizing it with learned potentials"}, "ground_state": {"method": "r²SCAN+U", "program": "our DFT code", "energy_above_hull_meV_per_atom": 13, "magnetic_order": "ferromagnetic", "kind_of_order_is_decided_in_this_method": false}, "notes_on_the_results": {"notes": ["The remaining notes are on the crystal's structure and ground state.", "The magnetic order is undecided, since the lowest states are too close to rank with confidence.", "The gap depends on the order: in r²SCAN+U and on the same k-points, another state, with opposed spins and no net moment, has a gap that is 0.10 eV wider."]}, "run_times": {"this_property": ["Our DFT code, r²SCAN+U single point with Bader charges (20 atoms, 160 k-points, spin-polarised): 95 s on 16 vCPUs (Intel Xeon)."]}}